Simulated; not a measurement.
{"material": "A free film of monoclinic (P2₁/c) HfO2 with (-101) faces, 4 layers of cations thick, at its crystal's own lattice, bare", "series": ["A free film of monoclinic (P2₁/c) HfO2 with (-101) faces, at its crystal's own lattice, bare. What changes is the thickness.", "A free film of HfO2 with faces that come from the fluorite cube's {110}, 4 layers of cations thick, at its crystal's own lattice, bare. What changes is the phase and its face.", "A free film of a compound in the phase monoclinic (P2₁/c) with (-101) faces, 4 layers of cations thick, at its crystal's own lattice, bare. What changes is the compound."], "method": "Plane-wave PAW DFT in VASP 6.6.1, with static nuclei and a 600 eV cutoff, on a neutral periodic film of Hf8O16 with 14 Å of vacuum and a dipole correction. It was cut from the crystal's r²SCAN+rVV10 structure (indexed on a cell of 5.087, 5.183 and 5.249 Å at 90.0°, 99.3° and 90.0°), with a face of 5.183 × 6.693 Å at 90.0°. Energies are on a 2×1 k-mesh that is shifted off Γ. Levels are on a 2×2 one with Γ, which can miss a band's edge, and so are HSE06's energies, as differences from r²SCAN+rVV10's. One-shot HSE06 is HSE06's energy and levels on r²SCAN+rVV10's orbitals, without self-consistency. There is no vibrational energy, substrate or electrode. The learned potential PET-MAD, with an electrostatic term of ours, relaxed 227 arrangements of a face on 1 cut between the layers of cations, with the inside held, and then 16 whole films. It also relaxed 7 starts made from the forms that like films take at another thickness or strain, in a smaller cell or in a like compound. With steps from PET-MAD, r²SCAN+rVV10 relaxed 4 structures, and this is the lowest. The others ended +0.00, +0.00 and +0.00 eV from it. One that only DFT keeps may have little or no barrier against leaving its phase. No larger cell was searched, and no other phase unless this film or a like one fell into it. Every atom was free, with no symmetry. The other functionals' values are single points on that structure and on its crystal's. By our own marks, a film keeps its phase if at most a twentieth of its middle layers' bonds break, as few are new, and as vectors they lie within 0.42 Å of the crystal's on average. A bond that moves by over 1.2 Å counts as broken.", "known_errors": ["r²SCAN+rVV10's bare surface energies, as means over Wulff shapes, against 17 measured on oxides, nearly all by calorimetry on powders: 28% off on average (our mark is 25%), and 7 are too large in size; the changes between them are 79% off (mark 50%), and 37 of 49 go the right way. This missed our marks. The measurements disagree too: monoclinic ZrO2 has 3.45 J/m² by its heat of solution (Radha et al., 2009), and 1.93 by that of adsorbing water (Drazin and Castro, 2015).", "r²SCAN+rVV10's shifts of the outer atoms, against 18 from diffraction on TiO2, Al2O3, MgO and ZnO: 64% off on average (our mark is 40%), and 12 are too large in size; 16 of 18 have the right sign. This missed our marks.", "The crystals' ionisation energies in HSE06, one-shot or self-consistent, against 9 from photoemission on oxides and GaN: 7% off on average (our mark is 10%), and 3 are too large in size; the changes between them are 71% off (mark 50%), and 24 of 27 go the right way. This missed our marks.", "A search with twice the effort, from another seed, found a lower form, by over 0.02 J/m², in 0 of 40 bare films that keep their phase. The largest gain was 0.00 J/m², or 0% of their mean surface energy.", "The records give the forms so found, but a film with no such start may have missed as much.", "In PBEsol, Quantum ESPRESSO's energies for each area differ from VASP's by 1.1% on average, in 82 of our bare films.", "On average over the 348 of our bare HfO2 films that had both, one-shot HSE06 differs from self-consistent HSE06 by 0.3% in the energy for each area, +0.05 eV (+0.6%) in the ionisation energy and +0.13 eV (+2.5%) in the gap.", "Another code, our DFT code, with its own PAW files, puts the polar, antipolar and tetragonal crystals' r²SCAN+rVV10 energies over the monoclinic's within 2.1 meV per cation of VASP's, and within 3.5%."], "doubts": ["Some of these results are doubtful; see the notes after them."], "thickness_at_the_crystal's_density_nm": 0.79, "r²SCAN+rVV10_phase": "Of the 34 bonds that its middle has as cut, it has broken 2, and it has made 2 new. As vectors they lie 0.52 Å from the crystal's. The coordination there is 7.2. So it has left its phase, as it was cut.", "energies": {"about": "The film's energy over that of its crystal, for the area of its two faces, so it's their mean.", "excess_energy_J_per_m2": {"r²SCAN+rVV10": 1.744, "r²SCAN": 1.542, "PBEsol": 1.397, "LDA": 1.562, "one-shot HSE06": 1.409, "HSE06": 1.405, "spread_as_percent_of_the_main_value": 20}, "the_compound's_usual_phase": "monoclinic (P2₁/c)", "the_film's_energy_over_that_phase's_crystal_meV_per_cation": {"r²SCAN+rVV10": 944.1, "r²SCAN": 834.7, "PBEsol": 756.2, "LDA": 845.4, "one-shot HSE06": 762.6, "HSE06": 760.2}}, "r²SCAN+rVV10_stress": {"about": "The film's stress beyond its crystal's, as the mean of its two faces. It's positive where a face would shrink, and x is along the cell's first axis.", "excess_stress_N_per_m": {"xx": -2.88, "yy": 1.52, "xy": -0.01}}, "levels_eV": {"the_top's_vacuum_over_the_bottom's": {"r²SCAN+rVV10": 0.0, "r²SCAN": 0.0, "PBEsol": 0.0, "LDA": 0.0, "HSE06": 0.01}, "about_the_edges": "Against the vacuum beside each face. The film's own edges are its last filled and first empty levels, wherever in the film they lie.", "the_film's_own_edges": {"r²SCAN+rVV10": {"top": {"ionisation_energy": 6.74, "electron_affinity": 2.02}, "bottom": {"ionisation_energy": 6.73, "electron_affinity": 2.02}, "gap": 4.71}, "one-shot HSE06": {"top": {"ionisation_energy": 7.47, "electron_affinity": 1.59}, "bottom": {"ionisation_energy": 7.47, "electron_affinity": 1.58}, "gap": 5.89}, "HSE06": {"top": {"ionisation_energy": 7.43, "electron_affinity": 1.69}, "bottom": {"ionisation_energy": 7.42, "electron_affinity": 1.68}, "gap": 5.74}}}, "r²SCAN+rVV10_structure": {"about": "Coordinations are Hoppe's effective ones, with their weighted bond lengths. An anion's charge is Bader's, with its hydrogens'. A face's anions are those down to 1.2 Å under its outer layer of cations.", "space_group_within_0.05_A": "P2_1", "its_cut_leaves_two_like_faces": true, "the_crystal": {"coordination": 6.8, "bond_A": 2.125, "bader_charge_e": 2.65, "anions": ["4 O on 3 cations at 2.08 Å, -1.30 e", "4 O on 4 cations at 2.19 Å, -1.35 e"]}, "layers_of_cations_from_the_top": {"coordination": [5.0, 7.2, 7.2, 5.0], "bond_A": [2.043, 2.151, 2.151, 2.042], "bader_charge_e": [2.59, 2.64, 2.64, 2.59]}, "spacings_between_them_A": [1.776, 1.647, 1.778], "their_changes_from_the_crystal's_percent": [-9.8, -16.3, -9.7], "each_face's_anions_and_any_foreign_ones_inside": {"top": ["1 O on 2 cations at 2.00 Å, -1.29 e", "3 O on 3 cations at 2.10 Å, -1.29 e"], "bottom": ["1 O on 2 cations at 2.00 Å, -1.29 e", "3 O on 3 cations at 2.10 Å, -1.29 e"]}, "cell_A": [[5.183, 0.0, 0.0], [0.0, 6.693, 0.0], [0.0, 0.0, 21.1]], "fractional_positions": {"O": "0.0427 0.8892 0.6682; 0.7706 0.4062 0.6439; 0.2556 0.3649 0.6271; 0.6115 0.0964 0.5878; 0.7482 0.6988 0.5638; 0.2641 0.6471 0.5484; 0.1017 0.0026 0.5402; 0.9221 0.3525 0.5207; 0.4219 0.2157 0.4795; 0.6024 0.5652 0.4598; 0.7637 0.9214 0.4517; 0.2481 0.8696 0.4362; 0.1118 0.4721 0.4125; 0.7557 0.2037 0.3730; 0.2705 0.1625 0.3562; 0.5424 0.6794 0.3318", "Hf": "0.0246 0.6215 0.6278; 0.9831 0.1411 0.6187; 0.5434 0.4022 0.5550; 0.4755 0.9105 0.5232; 0.9758 0.6584 0.4770; 0.0432 0.1663 0.4451; 0.4831 0.4276 0.3813; 0.5245 0.9472 0.3722"}}, "notes_on_the_results": {"doubts": ["This film has left the phase that it was cut from, so its values are those of what it became, and its energy for each area isn't that phase's surface energy. "]}, "run_times": ["a crystal's r²SCAN+rVV10 relaxation in VASP, with steps from PET-MAD, 3 runs (12 to 24 atoms): 415 to 482 s each on 16 vCPUs (AMD EPYC).", "a search of the faces with the learned potential PET-MAD, 2 runs (24 atoms): 162 to 194 s each on 16 vCPUs (AMD EPYC, Intel Xeon).", "a film's r²SCAN+rVV10 relaxation in VASP, with steps from PET-MAD, 5 runs (24 atoms): 217 to 1,997 s each on 8 vCPUs (AMD EPYC, Intel Xeon).", "relaxations with the learned potential PET-MAD (24 atoms): 35 s on 8 vCPUs (AMD EPYC).", "a film's single points in VASP, in r²SCAN+rVV10, r²SCAN, PBEsol and the LDA, with Bader's charges by critic2 (24 atoms): 377 s on 8 vCPUs (AMD EPYC).", "a film's one-shot HSE06 single point in VASP, after one in r²SCAN+rVV10 (24 atoms): 191 s on 16 vCPUs (AMD EPYC).", "a film's HSE06 single point in VASP, after one in r²SCAN+rVV10 (24 atoms): 1,145 s on 16 vCPUs (AMD EPYC).", "a crystal's single points in VASP, in r²SCAN+rVV10, r²SCAN, PBEsol and the LDA, with Bader's charges by critic2 (12 atoms): 165 s on 8 vCPUs (Intel Xeon).", "a crystal's one-shot HSE06 single point in VASP, after one in r²SCAN+rVV10, 2 runs (12 atoms): 103 to 135 s each on 8 vCPUs (AMD EPYC, Intel Xeon).", "a crystal's HSE06 single point in VASP, after one in r²SCAN+rVV10 (12 atoms): 998 s on 16 vCPUs (AMD EPYC).", "a crystal's single points in VASP, in r²SCAN+rVV10, r²SCAN, PBEsol and the LDA, with Bader's charges by critic2 (12 atoms): 176 s on 16 vCPUs (AMD EPYC).", "a crystal's HSE06 single point in VASP, after one in r²SCAN+rVV10 (12 atoms): 583 s on 32 vCPUs (AMD EPYC).", "a crystal's r²SCAN+rVV10 relaxation in VASP, with steps from PET-MAD, 6 runs (12 atoms): 264 to 519 s each on 8 vCPUs (AMD EPYC)."]}